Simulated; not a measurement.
{"formula": "CuMg2GaSe4", "space_group": "I-42m", "property": "relaxed structure and formation energy", "method": {"name": "r²SCAN", "program": "our DFT code", "known_error": "On compounds other than oxides and halides in our tests, it missed measured formation enthalpies by 0.06 eV per atom and volumes by 1.6% on average. Its competing phases and elements may have used any of our builds. Put on one zero, their energies agreed within 0.13 meV per atom in nine of ten, but about one magnetic run in fifty ended in another state."}, "notes": ["A learned potential took the relaxation's first steps, and DFT finished it. No distortion of lower symmetry was looked for, except any that an order of spins or orbitals brings, so the crystal may be unstable against one.", "The hull is built from a list of measured and predicted phases of these elements, in the same method. Most of those were relaxed by a learned potential and then loosely by DFT, which in a few left the potential's cell as it was.", "In our tests the cohesive energies of 22 transition metals missed by 0.4 eV per atom on average, and a compound carries its elements' errors in proportion.", "The formation energy is relative to fcc Cu, hcp Mg, α-Ga and trigonal Se.", "Our list of phases has no other structure of this formula, so none was compared.", "r²SCAN puts Cu's and Ag's filled d levels too high, so such a compound's gap is typically 0.6 to 1.1 eV too narrow, and can close."], "values": {"formation_energy_eV_per_atom": -0.994, "energy_above_hull_meV_per_atom": 30, "cohesive_energy_eV_per_atom": 3.53, "band_gap_eV": 1.43, "gap_is_direct": true, "least_direct_gap_eV": 1.43, "density_g_per_cm3": 4.3, "volume_Å3_per_atom": 24.02, "magnetic_order": "none", "dimensions_of_bonding": 3, "is_polar": false, "nearest_neighbours_Å": {"Ga–Se": 2.43, "Cu–Se": 2.46, "Mg–Se": 2.56}, "neighbours": {"Cu": "4 Se at 2.46 Å [CuSe₄ tetrahedron, angles 107 to 114°]", "Mg": "4 Se at 2.56 Å [MgSe₄ tetrahedron]", "Ga": "4 Se at 2.43 Å [GaSe₄ tetrahedron]", "Se": "1 Ga at 2.43 Å, 1 Cu at 2.46 Å and 2 Mg at 2.56 Å"}, "lowest_mixture_of_other_formulas": [{"formula": "MgSe", "space_group": "P6_3mc", "share_of_atoms": 0.5, "formation_energy_eV_per_atom": -1.473, "structure_is_from": "the Materials Project"}, {"formula": "CuGaSe2", "space_group": "I-42d", "share_of_atoms": 0.5, "formation_energy_eV_per_atom": -0.575, "structure_is_from": "the Materials Project"}], "energy_above_that_mixture_meV_per_atom": 30}, "structure": {"cell": {"a": 5.779, "c": 11.509}, "sites": [["Cu", "2a", 0, 0, 0], ["Mg", "4d", 0, 0.5, 0.25], ["Ga", "2b", 0, 0, 0.5], ["Se", "8i", 0.2481, 0.2481, 0.3837]], "relaxed_in": "r²SCAN", "before_relaxation": {"source": "a calculated one, made by putting other elements into a structure from the Materials Project or the Crystallography Open Database and relaxing it with the learned potential PET-OMat", "space_group": "I-42m", "cell": {"a": 5.833, "c": 11.614}, "sites": [["Cu", "2a", 0, 0, 0], ["Mg", "4d", 0, 0.5, 0.25], ["Ga", "2b", 0, 0, 0.5], ["Se", "8i", 0.2496, 0.2496, 0.3835]]}}, "repeats": [{"of": "relaxation and ground state", "report": ["VASP relaxed CuMg₂GaSe₄ again in r²SCAN, from our DFT code's structure but with its own starting spins, with VASP's own PAW files and energies of the elements. Our DFT code's values are in brackets.", "It has space group I-42m, with a = 5.774 Å (5.779 Å), c = 11.498 Å (11.509 Å), and no atom shifted by more than 0.003 Å within the cell.", "Formation energy: −0.995 eV per atom (−0.994).", "Volume: 23.96 Å³ per atom (24.02).", "Gap: 1.42 eV (1.43)."], "run_times": {"this_calculation": ["The learned potential PET-OMat, finite-difference Hessian to precondition DFT's relaxation (8 atoms): 7 s on 4 vCPUs (AMD EPYC)."]}}], "notes_on_the_results": {"notes": ["Through its 4 Se, Cu shares corners with 8 Mg and 4 Ga. Through its 4 Se, Mg shares corners with 4 Cu, 4 Mg (Mg–Se–Mg 106°) and 4 Ga. Through its 4 Se, Ga shares corners with 4 Cu and 8 Mg.", "The MgSe in the mixture lies 11 meV per atom below a measured form, which is in space group Fm-3m (COD 9008673).", "No moments survive from a start with parallel spins.", "The band gap is direct, at Γ."]}, "run_times": {"relaxation_and_ground_state": ["The learned potential PET-MAD, first guess at the structure, which DFT may not use (8 atoms): 13 s on 4 vCPUs (AMD EPYC).", "Our DFT code, r²SCAN single point, 2 runs (8 atoms): 13 s (200 k-points) and 19 s (75 k-points, spin-polarised) on 4 vCPUs (Intel Xeon).", "Our DFT code, r²SCAN relaxation (8 atoms, 75 k-points, 3 steps): 9 s on 4 vCPUs (Intel Xeon 6975P-C).", "Our DFT code, r²SCAN single point with band energies, 2 runs (8 atoms, 75 k-points): 12 s (bands at 3 k-points) and 29 s (bands at 49 k-points) on 4 vCPUs (Intel Xeon).", "Together these used 6.3 vCPU-minutes."]}}